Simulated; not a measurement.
{"formula": "NaHf2VF11", "space_group": "C2/m", "property": "band gap and magnetic moments under pressure", "method": {"name": "r²SCAN+U (U = 1 eV on V), from cells of slightly less and more volume with the shape and atoms relaxed, at 0 K", "program": "dft", "known_error": "In our tests of r²SCAN on nine mostly stiff crystals without moments, the gap's dE/d ln V was on average 1.0 eV from the measured one and its dE/dP 7 meV per GPa, though a soft crystal's error per GPa can be many times that, and those tests say nothing of a magnet's slopes."}, "notes": ["The slopes leave out spin–orbit coupling, which can change them.", "The remaining notes are on the crystal's structure and ground state.", "In our tests on five chlorides and bromides, the gap in r²SCAN with a U was up to 1.5 eV too narrow. We have tested no fluoride, whose gap may be several eV too narrow.", "r²SCAN+U can choose the wrong magnetic order, or give one to a crystal that really has none."], "caution": "Some of these results are doubtful; see the notes after them.", "structure": {"cell": {"a": 9.158, "b": 6.755, "c": 7.754, "beta": 116.2}, "sites": [["Na", "2a", 0, 0, 0], ["Hf", "4i", 0.4967, 0, 0.7664], ["V", "2c", 0, 0, 0.5], ["F", "2d", 0, 0.5, 0.5], ["F", "4g", 0, 0.3303, 0], ["F", "4i", 0.2523, 0, 0.649], ["F", "4i", 0.2661, 0, 0.1072], ["F", "8j", 0.0127, 0.2078, 0.3072]], "relaxed_in": "r²SCAN+U (U = 1 eV on V)", "starting_structure": "a measured one from the Crystallography Open Database"}, "values": {"gap_slope_with_pressure_meV_per_GPa": -52.0, "gap_slope_with_log_volume_eV": 3.89, "least_direct_gap_slope_with_log_volume_eV": 3.84, "log_moment_slope_with_log_volume": 0.04, "hydrostatic_bulk_modulus_GPa": 74.9}, "ground_state": {"method": "r²SCAN+U", "program": "dft", "energy_above_hull_meV_per_atom": 0, "band_gap_eV": 2.95, "band_gap_with_spin_orbit_eV": 2.92, "magnetic_order": "antiferromagnetic"}, "notes_on_the_results": {"notes": ["With 2% less and more volume (steps of 0.02 in ln V), and the shape and atoms relaxed, in the same magnetic order, the pressure changes by +1.57 and −1.42 GPa, which is a bulk modulus of 74.9 GPa. Each 1% of volume changes a by 0.29%, b by 0.41% and c by 0.21%, and the angles too.", "The r²SCAN+U gap changes by −75 meV when squeezed and by +81 meV when stretched, so dE/d ln V is 3.89 eV and dE/dP is −52.0 meV per GPa.", "The least direct gap changes by −74 meV when squeezed and by +80 meV when stretched, so its dE/d ln V is 3.84 eV and its dE/dP is −51.3 meV per GPa.", "The integral of the spin density's size, which is 0.20 μB per atom, changes by −0.08% when squeezed and by +0.07% when stretched, so d ln m/d ln V is 0.04.", "Its elastic constants give a hydrostatic bulk modulus of 68.5 GPa instead, so the modulus and any slopes are rough."]}, "run_times": {"this_property": ["r²SCAN+U relaxation in a fixed cell, 7 runs (30 atoms, 100 k-points, spin-polarised): from 61 s (3 steps) to 2.1 min (5 steps) on 16 vCPUs (AMD EPYC), summing to 9.9 min.", "r²SCAN+U single point with band energies, 3 runs (30 atoms, 100 k-points, bands at 43 k-points, spin-polarised): 45 to 49 s each on 16 vCPUs (AMD EPYC), summing to 2.3 min.", "Together these used 3.3 vCPU-hours."]}}